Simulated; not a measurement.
{"material": "amorphous Al₇₃Si₁₆Zr₁₁ oxide", "family": "silicate glasses and oxynitrides", "design": {"base": "Al", "second": "Zr", "second_percent": 11, "third": "Si", "third_percent": 16, "fourth": null, "fourth_percent": 0, "nitrogen": 0}, "nominal_atomic_percent": {"Al": 27.7, "O": 62.05, "Si": 6.07, "Zr": 4.17}, "method": "One cell of this glass, which learned potentials quenched from the melt and DFT then relaxed. One cell's values scatter about the glass's. Springs kept the hot anions from pairing. So fast a quench leaves more disorder than a real glass has, and the composition may really crystallise or unmix. VASP then calculated the cells in r²SCAN+rVV10 at one k-point, without spin. A learned potential proposes how the ions follow a strain or a field, and directions in which it slides are pinned. That can leave one cell's modulus a fifth too high. The moduli are Voigt's averages, an upper bound. Neighbours are counted within 1.32 times the cation's usual distance to its three nearest anions, and their means are over the cations. The mean bond length averages each kind of bond's median. The formation energy is from the elements' crystals and molecules, with no correction. The electrons' responses are plain r²SCAN's. The spectrum is of independent electrons on a finer mesh, with the empty bands raised by HSE06's shift. Tauc's line is fitted where α is 30,000 to 200,000 per cm, and no gap is given where it ends well below the cells' lowest transitions. The index is at 633 nm, from ε∞ in a finite field, with that spectrum's dispersion.", "check_against_measurements": {"summary": "Against measurements on dense films and bulk glasses of oxides and oxynitrides, this method's mean error, and its root-mean-square error in a change, were: density 1% low and 5% (45 cases); Young's modulus 18% low and 21% (29 cases); index 1% high and 3% (34 cases); dielectric constant κ 3% low and 37% (76 cases); Tauc gap 13% low and 23% (31 cases, and 1 with no value). Over amorphous materials of all sorts, they were 1% high and 2% for 50 bond lengths, and 1% high and 13% for 53 coordination numbers. No formation energy or thermal conductivity was compared.", "properties": {"density": {"bar": "met", "least_change_taken_as_resolved": "12%"}, "Young's modulus": {"bar": "missed, with an error in a change of 21% (23% among films), against a bar of 11% and 64% for predicting no change", "least_change_taken_as_resolved": "26%"}, "refractive index": {"bar": "missed, with an error in a change of 4.1% among films, against a bar of 3.5% and 19% for predicting no change", "least_change_taken_as_resolved": "7%"}, "dielectric constant κ": {"bar": "missed, with an error in a change of 37% (45% among films), against a bar of 15% and 90% for predicting no change", "least_change_taken_as_resolved": "45%"}, "Tauc gap": {"bar": "missed, with an error in a change of 23%, against a bar of 9% and 39% for predicting no change", "least_change_taken_as_resolved": "26%"}, "mean bond length": {"bar": "missed, with an error in a change of 2.7% among films, against a bar of 2% and 22% for predicting no change", "least_change_taken_as_resolved": "4%"}, "mean coordination number": {"bar": "missed, with an error in a change of 13% (15% among films), against a bar of 10% and 69% for predicting no change", "least_change_taken_as_resolved": "17%"}}}, "atoms_in_the_cell": {"Al": 28, "O": 64, "Si": 6, "Zr": 5}, "density_g_per_cm3": 3.038, "youngs_modulus_gpa": 106.481, "mean_coordination": 4.513, "mean_bond_length_angstrom": 1.812, "formation_energy_ev_per_atom": -3.188, "static_dielectric_constant": 7.15, "refractive_index": 1.655, "tauc_gap_ev": 6.113, "bulk_modulus_gpa": 85.727, "shear_modulus_gpa": 41.176, "electronic_dielectric_constant": 2.692, "hse06_gap_between_levels_at_gamma_ev": 5.155, "failures": [], "structure_from_the_learned_potential": {"cubic_cell_side_angstrom": 10.948, "positions_angstrom": {"Al": [[6.961, 6.866, 4.236], [1.998, 2.018, 3.634], [0.138, 9.253, 2.275], [3.57, 6.755, 4.923], [2.822, 10.673, 2.396], [10.238, 5.038, 8.608], [3.538, 6.954, 8.111], [0.748, 6.57, 7.159], [2.386, 4.195, 8.746], [6.588, 2.913, 0.21], [5.798, 9.707, 2.652], [1.487, 9.28, 8.451], [0.438, 1.219, 1.178], [9.928, 6.556, 0.868], [10.42, 3.486, 2.886], [0.541, 0.394, 7.2], [2.912, 4.411, 2.641], [5.098, 2.498, 2.557], [1.239, 4.666, 4.761], [1.791, 8.23, 0.638], [5.843, 9.064, 8.68], [5.382, 5.332, 6.241], [10.603, 10.29, 10.193], [3.606, 2.79, 6.139], [9.749, 3.969, 0.126], [7.597, 10.661, 10.928], [7.939, 4.414, 2.047], [4.811, 0.263, 0.073]], "O": [[5.392, 3.467, 9.964], [0.222, 7.687, 1.347], [0.998, 5.012, 8.031], [3.409, 5.535, 9.151], [7.262, 0.043, 6.04], [7.988, 4.1, 0.256], [6.423, 8.062, 2.767], [5.299, 9.523, 6.924], [9.764, 5.051, 1.845], [3.572, 3.096, 7.943], [3.097, 7.194, 0.519], [9.221, 4.72, 7.188], [2.074, 3.078, 5.309], [3.578, 2.868, 3.228], [8.552, 7.588, 1.078], [7.318, 8.244, 5.469], [2.091, 1.194, 1.776], [5.09, 3.682, 5.78], [10.641, 10.544, 1.184], [5.375, 6.334, 4.742], [7.375, 8.38, 8.252], [10.568, 2.768, 1.174], [7.108, 10.398, 1.72], [7.921, 3.186, 5.56], [10.911, 10.154, 8.365], [0.353, 1.035, 10.307], [4.337, 1.208, 5.969], [3.239, 8.441, 4.964], [1.914, 9.264, 2.059], [2.137, 10.382, 7.157], [7.34, 5.93, 2.691], [10.573, 0.546, 5.802], [0.188, 1.551, 3.454], [6.55, 5.818, 7.399], [8.933, 9.983, 10.192], [4.549, 7.961, 9.051], [1.301, 9.221, 10.214], [4.382, 10.24, 1.644], [4.122, 1.082, 9.633], [6.138, 6.773, 0.4], [6.376, 3.533, 1.961], [2.811, 5.544, 3.93], [10.137, 3.32, 9.421], [5.507, 9.9, 4.398], [5.296, 1.629, 1.04], [10.153, 5.616, 10.334], [8.816, 0.441, 3.753], [0.842, 1.939, 7.886], [2.694, 0.308, 4.066], [10.116, 6.889, 7.876], [6.086, 1.589, 3.733], [8.223, 5.875, 5.163], [1.245, 3.849, 3.02], [3.789, 6.107, 6.605], [3.829, 4.639, 1.239], [1.043, 6.197, 5.548], [7.725, 1.485, 0.316], [1.727, 3.249, 10.02], [10.804, 9.756, 3.869], [6.03, 2.003, 7.919], [10.328, 4.176, 4.693], [8.687, 3.076, 2.925], [6.027, 10.205, 10.124], [1.929, 7.692, 7.882]], "Si": [[6.47, 9.644, 5.736], [10.33, 0.299, 4.266], [8.95, 4.424, 5.616], [7.117, 7.147, 1.579], [0.539, 2.363, 9.39], [4.799, 2.364, 8.897]], "Zr": [[6.445, 1.901, 5.952], [8.114, 6.977, 7.177], [4.397, 5.933, 10.879], [7.667, 1.358, 2.51], [3.548, 10.244, 5.662]]}}, "structure_relaxed_by_dft": {"cubic_cell_side_angstrom": 10.952, "positions_angstrom": {"Al": [[6.98, 6.879, 4.242], [1.992, 1.996, 3.65], [0.167, 9.228, 2.272], [3.605, 6.762, 4.918], [2.834, 10.668, 2.4], [10.237, 5.026, 8.608], [3.521, 6.981, 8.117], [0.711, 6.584, 7.149], [2.384, 4.222, 8.735], [6.592, 2.926, 0.211], [5.806, 9.71, 2.635], [1.528, 9.279, 8.472], [0.444, 1.214, 1.204], [9.938, 6.549, 0.853], [10.416, 3.477, 2.884], [0.571, 0.39, 7.209], [2.904, 4.389, 2.698], [5.081, 2.545, 2.538], [1.202, 4.657, 4.78], [1.83, 8.186, 0.64], [5.814, 9.122, 8.665], [5.381, 5.334, 6.249], [10.641, 10.295, 10.213], [3.584, 2.795, 6.135], [9.759, 3.955, 0.125], [7.612, 10.675, 10.92], [7.951, 4.418, 2.045], [4.812, 0.286, 0.069]], "O": [[5.371, 3.508, 9.982], [0.23, 7.677, 1.331], [0.997, 5.028, 8.025], [3.425, 5.552, 9.148], [7.282, 0.079, 6.019], [7.996, 4.107, 0.247], [6.431, 8.066, 2.763], [5.321, 9.574, 6.9], [9.772, 5.044, 1.84], [3.568, 3.122, 7.941], [3.075, 7.062, 0.53], [9.234, 4.672, 7.192], [2.037, 3.068, 5.328], [3.573, 2.845, 3.287], [8.538, 7.552, 1.043], [7.321, 8.261, 5.466], [2.102, 1.191, 1.793], [5.059, 3.696, 5.774], [10.678, 10.534, 1.192], [5.394, 6.334, 4.746], [7.339, 8.399, 8.265], [10.581, 2.764, 1.176], [7.113, 10.402, 1.705], [7.881, 3.225, 5.525], [0.005, 10.165, 8.389], [0.393, 1.035, 10.336], [4.327, 1.219, 5.967], [3.271, 8.446, 4.95], [1.946, 9.243, 2.052], [2.166, 10.379, 7.17], [7.355, 5.933, 2.702], [10.631, 0.538, 5.79], [0.182, 1.534, 3.426], [6.545, 5.819, 7.412], [8.964, 10.007, 10.203], [4.455, 8.1, 8.998], [1.344, 9.206, 10.233], [4.392, 10.257, 1.631], [4.12, 1.112, 9.637], [6.089, 6.744, 0.423], [6.379, 3.562, 1.95], [2.809, 5.534, 3.975], [10.161, 3.304, 9.432], [5.531, 9.93, 4.374], [5.299, 1.654, 1.034], [10.168, 5.597, 10.334], [8.814, 0.442, 3.759], [0.87, 1.934, 7.899], [2.682, 0.289, 4.073], [10.088, 6.867, 7.891], [6.078, 1.634, 3.724], [8.242, 5.903, 5.18], [1.235, 3.845, 3.037], [3.793, 6.132, 6.608], [3.859, 4.526, 1.307], [0.942, 6.191, 5.532], [7.722, 1.496, 0.316], [1.745, 3.277, 10.021], [10.795, 9.735, 3.861], [6.023, 2.044, 7.919], [10.309, 4.154, 4.683], [8.686, 3.067, 2.911], [6.031, 10.241, 10.121], [1.899, 7.685, 7.872]], "Si": [[6.492, 9.678, 5.715], [10.334, 0.284, 4.26], [8.946, 4.433, 5.619], [7.105, 7.134, 1.576], [0.568, 2.358, 9.406], [4.788, 2.397, 8.896]], "Zr": [[6.427, 1.923, 5.939], [8.094, 7.002, 7.192], [4.401, 5.792, 10.916], [7.656, 1.357, 2.514], [3.562, 10.249, 5.669]]}}, "run_times": ["melt and quench on the learned potential PET-MAD-S 1.6, 6 runs (100 to 103 atoms): 4,053 to 4,191 s each on 4 vCPUs (AMD EPYC).", "r²SCAN+rVV10 relaxation in VASP, 6 runs (100 to 103 atoms): 223 to 374 s each on 16 vCPUs (AMD EPYC, Intel Xeon).", "r²SCAN response to a field in VASP, 4 runs (100 to 103 atoms): 814 to 1,077 s each on 16 vCPUs (AMD EPYC, Intel Xeon).", "r²SCAN+rVV10 force constants in VASP, 4 runs (100 to 103 atoms): 515 to 651 s each on 16 vCPUs (AMD EPYC).", "r²SCAN+rVV10 elastic constants in VASP, 6 runs (100 to 103 atoms): 518 to 1,221 s each on 16 vCPUs (AMD EPYC, Intel Xeon).", "HSE06 levels in VASP, 4 runs (100 to 103 atoms): 98 to 170 s each on 16 vCPUs (AMD EPYC).", "r²SCAN optical spectrum in VASP, 4 runs (100 to 103 atoms): 366 to 879 s each on 16 vCPUs (AMD EPYC, Intel Xeon)."]}